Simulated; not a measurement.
{"formula": "Mn3Cr3Se8", "space_group": "R-3m", "property": "magnetic ground state among collinear orders", "method": {"name": "r²SCAN", "program": "dft", "known_error": "On metals of V to Ni other than oxides and halides in our tests, it told rightly whether a magnet has a net moment or is an antiferromagnet in 82 of 96, made strong magnets' net moments 14% too large on average, and gave moments to 13 of 22 that have no magnetic order. Its competing phases and elements may have used any of our builds. Put on one zero, their energies agreed within 0.13 meV per atom in nine of ten, but about one magnetic run in fifty ended in another state."}, "notes": ["The moments are spins alone, and a site's is that within a sphere whose radius is about 0.4 of its atom's shortest bond.", "A label such as Mn1 counts that element's sites, in the structure's order.", "The polarisation is averaged over about 0.1 eV.", "Without a U, r²SCAN can turn an insulating sulfide or selenide with moments into a metal, as r²SCAN did GaV₄S₈ in our tests, though most such metals had no gap in HSE06 either.", "r²SCAN can give a metal moments that are too large, or that the real one lacks, and can choose the wrong order."], "caution": "Some of these results are doubtful; see the notes after them.", "structure": {"cell": {"a": 7.555, "c": 18.559}, "sites": [["Mn", "3a", 0, 0, 0], ["Mn", "6c", 0, 0, 0.3752], ["Cr", "9d", 0.5, 0, 0.5], ["Se", "6c", 0, 0, 0.2394], ["Se", "18h", 0.1539, 0.8461, 0.0883]], "relaxed_in": "r²SCAN", "starting_structure": "a calculated one from the Alexandria database"}, "values": {"magnetic_order": "ferromagnetic", "kind_of_order_is_decided_in_this_method": true, "net_moment_μB_per_formula_unit": 23.0, "magnetisation_T": 0.88, "site_moments_μB": {"Mn1": 4.07, "Mn2": 4.23, "Cr": 3.06, "Se1": -0.09, "Se2": -0.08}, "spin_polarisation_at_fermi_level_percent": 100, "whole_band_gap_of_the_insulating_spin_eV": 2.12, "list_of_orders": [{"order": "parallel spins", "energy_meV_per_magnetic_atom": 0}, {"order": "spins opposed in none of the Cr–Cr pairs at 3.78 Å, none of the Cr–Mn1 pairs at 3.78 Å and half of the Mn1–Mn2 pairs at 4.43 Å", "energy_meV_per_magnetic_atom": 11.2}, {"order": "spins opposed in none of the Cr–Cr pairs at 3.78 Å, half of the Cr–Mn1 pairs at 3.78 Å and half of the Mn1–Mn2 pairs at 4.43 Å", "energy_meV_per_magnetic_atom": 16.4}, {"order": "Cr opposed to Mn (spins opposed in none of the Cr–Cr pairs at 3.78 Å, all of the Cr–Mn1 pairs at 3.78 Å and none of the Mn1–Mn2 pairs at 4.43 Å)", "energy_meV_per_magnetic_atom": 46}]}, "ground_state": {"method": "r²SCAN", "program": "dft", "energy_above_hull_meV_per_atom": 13}, "notes_on_the_results": {"notes": ["By their coarse meshes of k-points, the list's energies can be several meV off.", "This is the lowest state found from ten collinear starts. The list's distances and energies, per Mn or Cr atom, are from rougher runs with fewer k-points, on the structure relaxed from parallel spins. With the two compared states relaxed and with the full k-points, the best other state lies 9.3 meV per Mn or Cr atom higher. The list leaves out further states, from +22 up.", "The Mn ions lie on a symmetry axis and, by a rough count from the net moment, may have their d level partly filled, and no run started from a Jahn–Teller distortion that alternates from ion to ion. So r²SCAN could have missed a gap that needs such a distortion, or an order of the orbitals or charges.", "It is a half-metal, with its gap in the minority spin."]}}